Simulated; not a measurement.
{"formula": "Ta3NbC4", "space_group": "Cmmm", "property": "orbital make-up of the electronic states", "method": {"name": "r²SCAN, with Löwdin's projections of the states", "program": "our DFT code", "known_error": "In our tests on 61 crystals, our DFT code and VASP agreed within 0.05 eV on a centre and 1 point on a share nine times in ten, but another choice of orbitals often changes a share by 10 to 60% of itself, and typically moves a centre by 0.1 eV, or by 0.3 for an early metal's d and 0.7 for a metal's p."}, "notes": ["Our DFT code projects the states on free atoms' orbitals, made orthogonal by Löwdin's method, and our own script averages over energy, so counts and shares are approximate.", "A shell's centre is the mean energy of the middle 80% of its filled states, over all its element's atoms, and its marks are the means around their 10% and 90% points. Its count includes its share of the bonds, so a formally empty shell has one too.", "Energies are from the Fermi level, and states are counted down to −17 eV. A shell may have gaps between its marks, so its centre is a mean and needn't be a level. Weight in a distant band can pull a mark far out, and the centre too.", "Densities of states are of both spins, and are converged to about 5%, except beside narrow peaks and in dips. Those at the Fermi level are averaged over about 0.1 eV, so beside a steep edge they take in its tail.", "The rest of the states lies in shells that aren't named, such as most elements' outer s, or in no orbital, as between the atoms. Most metals' empty p shells aren't projected on, so their neighbours' counts and shares take in part of that weight.", "These states are calculated without spin–orbit coupling, which would split Ta 5d."], "values": {"filled_shells": {"Ta 5d": {"electrons_per_atom": 3.7, "centre_eV": null, "lower_mark_eV": null, "upper_mark_eV": -1.2}, "Nb 4d": {"electrons_per_atom": 3.9, "centre_eV": null, "lower_mark_eV": null, "upper_mark_eV": -0.8}, "C 2p": {"electrons_per_atom": 3.4, "centre_eV": -4.91, "lower_mark_eV": -7.1, "upper_mark_eV": -2.1}}, "states_at_the_fermi_level_per_eV_per_atom": 0.31, "mean_states_per_eV_per_atom_in_ranges_from_the_fermi_level": {"−1.5 to 0 eV": 0.27, "−0.3 to 0 eV": 0.3, "0 to 0.3 eV": 0.33, "0 to 1.5 eV": 0.4}, "shares_at_the_fermi_level_percent": {"Ta 5d": 49, "Nb 4d": 24, "C 2p": 23, "the rest": 5}, "states_at_the_fermi_level_per_eV_per_atom_of_its_element": {"Ta 5d": 0.4, "Nb 4d": 0.58, "C 2p": 0.14}}, "structure": {"cell": {"a": 6.315, "b": 8.939, "c": 3.159}, "sites": [["Ta", "2a", 0, 0, 0], ["Ta", "4f", 0.25, 0.25, 0.5], ["Nb", "2b", 0.5, 0, 0], ["C", "4h", 0.2469, 0, 0.5], ["C", "4i", 0, 0.2483, 0]], "relaxed_in": "r²SCAN", "starting_structure": "a calculated one from the Alexandria database"}, "ground_state": {"method": "r²SCAN", "program": "our DFT code", "energy_above_hull_meV_per_atom": 9, "magnetic_order": "none"}, "notes_on_the_results": {"notes": ["Part of Ta 5d lies far down, among the s bands, which pull its lower mark down to −11.2 eV, and can pull its centre too, which comes out at −5.20 eV, so neither is given as a value.", "Part of Nb 4d lies far down, among the s bands, which pull its lower mark down to −10.5 eV, and can pull its centre too, which comes out at −4.73 eV, so neither is given as a value.", "Within 1.5 eV of the Fermi level the density of states, per eV and atom and averaged over about 0.1 eV, is highest (0.50) at +1.25 eV. Within 1.5 eV of the Fermi level it is lowest (0.21) at the lower end of that range."]}, "run_times": {"this_property": ["Our DFT code, r²SCAN single point with density of states (8 atoms, 539 k-points, 3,549-point k-mesh for the density of states): 14 s on 16 vCPUs (AMD EPYC)."]}}